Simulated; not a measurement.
{"formula": "K2Li2SnTe4", "space_group": "Fmm2", "property": "relaxed structure and formation energy", "method": {"name": "r²SCAN+rVV10", "program": "dft"}, "notes": ["A learned potential took the relaxation's first steps, and DFT finished it. No distortion of lower symmetry was looked for, except any that an order of spins or orbitals brings, so the crystal may be unstable against one.", "The values with spin–orbit coupling rest on a further run, with no atom moved. All the others leave it out.", "The hull is built from a list of measured and predicted phases of these elements, in the same method. Most of those were relaxed by a learned potential and then loosely by DFT, which in a few left the potential's cell as it was.", "A label such as Te1 counts that element's sites, in the structure's order.", "The formation energy is relative to bcc K, bcc Li, grey Sn and trigonal Te.", "Our list of phases has no other structure of this formula, so none was compared.", "The gap in r²SCAN+rVV10 is typically 20 to 30% too narrow, by our tests.", "With spin–orbit coupling a gap in r²SCAN+rVV10 is usually too narrow, so it needn't be nearer the real one than the gap without."], "structure": {"cell": {"a": 12.287, "b": 12.283, "c": 7.443}, "sites": [["K", "8b", 0.25, 0.25, 0], ["Li", "8d", 0.116, 0, 0.1035], ["Sn", "4a", 0, 0, 0.519], ["Te", "8c", 0, 0.1711, 0.274], ["Te", "8d", 0.177, 0, 0.7474]], "relaxed_in": "r²SCAN+rVV10", "before_relaxation": {"source": "a calculated one, made by putting other elements into a structure from the Materials Project or the Crystallography Open Database and relaxing it with the learned potential PET-OMat", "space_group": "Fmm2", "cell": {"a": 12.466, "b": 12.596, "c": 7.537}, "sites": [["K", "8b", 0.25, 0.25, 0], ["Li", "8d", 0.1161, 0, 0.1082], ["Sn", "4a", 0, 0, 0.5229], ["Te", "8c", 0, 0.1677, 0.2762], ["Te", "8d", 0.177, 0, 0.7517]]}}, "values": {"formation_energy_eV_per_atom": -0.945, "energy_above_hull_meV_per_atom": 7, "cohesive_energy_eV_per_atom": 3.01, "band_gap_eV": 1.29, "gap_is_direct": false, "least_direct_gap_eV": 1.48, "density_g_per_cm3": 4.26, "volume_Å3_per_atom": 31.2, "magnetic_order": "none", "formation_energy_with_spin_orbit_eV_per_atom": -0.94, "band_gap_with_spin_orbit_eV": 1.17, "least_direct_gap_with_spin_orbit_eV": 1.38, "dimensions_of_bonding": 3, "is_polar": true, "nearest_neighbours_Å": {"Li–Te": 2.75, "Sn–Te": 2.76, "K–Li": 3.57}, "neighbours": {"K": "2 Li at 3.57 Å, 8 Te at 3.63 to 3.81 Å and 2 K at 3.72 Å", "Li": "4 Te (1 at 2.75, 1 at 2.76 and 2 at 2.84 Å), 1 Li at 2.85 Å, 1 Sn at 3.41 Å and 2 K at 3.57 Å", "Sn": "4 Te (2 at 2.76 and 2 at 2.78 Å) [SnTe₄ tetrahedron, angles 98 to 114°]", "Te1": "1 Sn at 2.78 Å, 2 Li at 2.84 Å and 4 K (2 at 3.63 and 2 at 3.81 Å)", "Te2": "2 Li at 2.75 and 2.76 Å, 1 Sn at 2.76 Å and 4 K (2 at 3.69 and 2 at 3.71 Å)"}, "lowest_mixture_of_other_formulas": [{"formula": "K2SnTe3", "space_group": "Cmce", "share_of_atoms": 0.667, "formation_energy_eV_per_atom": -0.839, "structure_is_from": "the Materials Project"}, {"formula": "Li2Te", "space_group": "Fm-3m", "share_of_atoms": 0.333, "formation_energy_eV_per_atom": -1.178, "structure_is_from": "the Materials Project"}], "energy_above_that_mixture_meV_per_atom": 7}, "notes_on_the_results": {"notes": ["Through its 4 Te, Li shares edges with 1 Li and 1 Sn, and corners with 2 Li (Li–Te–Li 129°) and 2 Sn. Through its 4 Te, Sn shares edges with 2 Li, and corners with 4 Li. That count leaves out K.", "No moments survive from a start with parallel spins.", "The band gap is indirect, from a point near k = (0.44, 0, 0) to the zone-boundary point k = (1, 1, 0). The least direct gap lies at the zone-boundary point k = (1, 1, 0). Here k is in the reciprocal axes of the conventional cell."], "on_the_method": {"known_error": "On compounds with a large volume per atom in our tests, it missed measured formation enthalpies by 0.06 eV per atom and volumes by 1.7% on average. Its competing phases and elements may have used any of our builds. Put on one zero, their energies agreed within 0.13 meV per atom in nine of ten, but about one magnetic run in fifty ended in another state."}}, "run_times": {"relaxation_and_ground_state": ["The learned potential PET-MAD, first guess at the structure, which DFT may not use (9 atoms): 17 s on 4 vCPUs (AMD EPYC).", "r²SCAN+rVV10 single point, 3 runs (9 atoms): from 11 s (3×3×3 k-mesh) to 21 s (144 k-points) on 4 vCPUs (Intel Xeon), summing to 51 s.", "r²SCAN+rVV10 relaxation (9 atoms, 32 k-points, 6 steps): 15 s on 4 vCPUs (AMD EPYC 9R45).", "r²SCAN+rVV10 single point with band energies, 2 runs (9 atoms, 32 k-points): 13 s (bands at 47 k-points) and 13 s (bands at 12 k-points) on 4 vCPUs (Intel Xeon 6975P-C).", "r²SCAN+rVV10+SOC single point with band energies, 2 runs (9 atoms, 3×3×3 k-mesh): 34 s (with a search for the band edges over many further k-points) and 79 s (bands at 10 k-points) on 4 vCPUs.", "Together these used 15 vCPU-minutes."]}}